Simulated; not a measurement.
{"layers_of": "Al(CH3)", "formula": "AlCH3", "series": "Only the coverage changes.", "face": "Al₃Ti(110)", "about": "Part of a network of reactions for the thermal atomic layer deposition of Al3Ti on itself. The slab was cut from the crystal at rev-vdW-DF2's lattice (a = 3.833, c = 8.610 Å), and is 8.1 Å thick, with its lowest 57% of atoms held and Al outermost. In rev-vdW-DF2 it had the lowest surface energy of 23 endings of 9 low-index faces that aren't polar, each in its smallest cell, at chemical potentials midway between those of the film's equilibria with its two neighbouring solids. In rev-vdW-DF2's tests of this slab with Cl, CO and an adatom, a finer k-mesh than the energies' moved an energy of adsorption by up to 0.03 eV (1.9%), a wider cell (where the site was the same) by 0.007 eV (0.5%), and more held layers by 0.07 eV (4.5%), where the percentages are of those energies' mean size.", "method": "Plane-wave PAW DFT in our DFT code. rev-vdW-DF2 made the structures and vibrations, from starts that learned potentials proposed, and r²SCAN+rVV10, optB88-vdW and RPBE are single points on those structures. optB88-vdW is close kin to rev-vdW-DF2, so their agreement shows little. RPBE has no dispersion, so it binds large fragments too weakly, to the slab and to each other. A star marks what is adsorbed. Energies are electronic, with no zero-point energy unless they say so. PET-MAD ran with D3 dispersion. The slab is Al66Ti18, with its lowest 48 atoms held, in a cell of 1.40 nm² by 27.5 Å, with a dipole correction. Its k-mesh is 2×2 shifted for structures and 3×3 shifted for energies, which are extrapolated from a Gaussian smearing of 0.2 eV. Each energy had a search for lower electronic states. rev-vdW-DF2's also tested for a magnet, and the other methods have spin only where it found one. Each layer is the lowest that was found with every copy whole and touching the slab, and with no atom of the slab over about 1.8 Å from its site. It has to repeat with the cell, so an order that doesn't fit is missed. Copies may not come within bonding distance, of about 1.25 single bonds, except by metal, Si or B atoms, or as bare P. Nothing here tests a layer against breaking up, or against a compound of the film.", "known_errors": ["Against 9 binding energies of H, O and small molecules on Ru, Rh and Ir, derived from measurements, the mean absolute error was 0.33 eV (29% of the mean size) in rev-vdW-DF2, 0.49 (43%) in r²SCAN+rVV10, 0.33 (29%) in optB88-vdW and 0.29 (25%) in RPBE. In rev-vdW-DF2, all of them were too strong. RPBE's error is mostly that of NH₃ and two alkanes, which it binds too weakly or not at all. In rev-vdW-DF2, 7 differences between them of over 0.2 eV (0.61 on average) were 25% off, and 100% had the right sign. So rev-vdW-DF2 missed our pass mark (0.2 eV and 25%, with differences under 50% off and 85% right in sign). Trends between faces are barely tested. No measured case had a halogen, a precursor or a large ligand, or was on Mo or a compound.", "Against the 7 densest layers seen in vacuum on Ru and Rh, the mean absolute error was 0.10 of a layer (17% of the mean size) in rev-vdW-DF2, 0.14 (23%) in r²SCAN+rVV10, 0.10 (17%) in optB88-vdW and 0.08 (14%) in RPBE. Ours end where one more molecule binds by under 30 kT, partly at assumed temperatures, and Cl's and Br's were 56% and 31% too dense in rev-vdW-DF2, though slow sticking may limit the measured ones. Against 2 measured falls of binding with coverage on Ru, the mean absolute error was 0.18 eV (41% of the mean size) in rev-vdW-DF2, 0.15 (34%) in r²SCAN+rVV10, 0.18 (40%) in optB88-vdW and 0.07 (16%) in RPBE. So rev-vdW-DF2 met our pass mark (20% in the layers, and 0.2 eV and 50% in the falls). No measured case was of a large ligand, or on Mo or a compound.", "For 42 random fragments and faces, a search twice as long from another seed differed by 0.010 eV a copy on average over 216 counts (4% of their mean change with coverage), and 0.24 at worst, where no atom of the slab had moved by over 0.8 Å. Where one had, it was 0.037 eV a copy on average over 69 counts (11% of their mean change with coverage), and 0.23 at worst.", "In 54 random cases with no spin in the narrower cells, VASP's r²SCAN+rVV10 gave the changes in a copy's mean energy with coverage within 0.011 eV of this program's on average (2.4% of their mean size), and 0.05 eV at worst."], "search": "At each count the learned potential PET-MAD began 80 to 96 relaxations, of ordered and random arrangements and of changes to the lowest. Another learned potential also ranked the lowest, with short anneals. DFT relaxed up to 4 of each count, and a lower one may exist.", "reaction": "Al(solid) + CH4(g) → Al(CH3)* + 0.5 H2(g)", "how_to_read": "A further copy's energy is the mean for those added since the row before. Structures have z from the clean slab's highest atom, and leave out H. Distances between copies leave out H. Only the last listed copy vibrates, with everything else still, and it needn't be a typical one.", "clean_face_in_rev-vdW-DF2": {"sides_Å": [[10.84, 0.0], [-2.71, 12.91]], "repeats_of_its_smallest_cell": 6, "work_function_eV": 4.3}, "layers": [{"copies": 1, "per_nm²": 0.7, "in_rev-vdW-DF2": {"copies_by_their_bonds": {"Al to 4 Al and 1 Ti": 1}, "bonds_to_the_slab_Å": {"Al–Al": "2.90 to 2.93", "Al–Ti": "2.57"}, "mean_bader_charge_e": -0.06, "work_function_eV": 4.17, "largest_move_of_a_slab_atom_Å": 0.07, "the_last_copy's_wavenumbers_cm-1": "39 43 76 121 158 211 617 624 633 1168 1393 1394 2933 3008 3017", "structure_Å": "Al 8.10 8.61 1.29; C 8.05 8.61 3.26"}}, {"copies": 4, "per_nm²": 2.9, "in_rev-vdW-DF2": {"copies_by_their_bonds": {"Al to 4 Al and 1 Ti": 2, "Al to 5 Al": 2}, "bonds_to_the_slab_Å": {"Al–Al": "2.57 to 3.00", "Al–Ti": "2.58 to 2.78"}, "to_the_nearest_other_copy_Å": "2.77 to 4.32", "contacts_of_bonding_length_between_copies": {"Al–Al": 1}, "mean_bader_charge_e": 0.0, "work_function_eV": 4.25, "largest_move_of_a_slab_atom_Å": 0.3, "the_last_copy_is_bonded": "Al to 4 Al and 1 Ti", "the_last_copy's_wavenumbers_cm-1": "76 83 100 161 177 183 596 626 636 1160 1395 1396 2924 3003 3007", "structure_Å": "Al 8.08 -0.03 1.30; C 8.08 0.03 3.27; Al 8.29 4.28 1.17; C 8.11 4.39 3.14; Al 5.66 8.63 1.49; C 6.75 8.51 3.15; Al 2.90 8.60 1.41; C 1.96 8.61 3.16"}}, {"copies": 6, "per_nm²": 4.3, "in_rev-vdW-DF2": {"copies_by_their_bonds": {"Al to 2 Al": 2, "Al to 3 Al and 1 Ti": 2, "Al to 4 Al and 1 Ti": 1, "Al to 5 Al and 1 Ti": 1}, "bonds_to_the_slab_Å": {"Al–Al": "2.57 to 3.10", "Al–Ti": "2.62 to 3.25"}, "to_the_nearest_other_copy_Å": "2.74 to 3.73", "contacts_of_bonding_length_between_copies": {"Al–Al": 6}, "mean_bader_charge_e": 0.04, "work_function_eV": 4.42, "largest_move_of_a_slab_atom_Å": 0.28, "the_last_copy_is_bonded": "Al to 5 Al and 1 Ti", "the_last_copy's_wavenumbers_cm-1": "70 79 91 106 183 199 608 640 647 1150 1390 1392 2937 3019 3030"}}, {"copies": 8, "per_nm²": 5.7, "in_rev-vdW-DF2": {"copies_by_their_bonds": {"Al to 5 Al": 3, "Al to 4 Al and 1 Ti": 2, "Al to 2 Al": 2, "Al to 3 Al and 1 Ti": 1}, "bonds_to_the_slab_Å": {"Al–Al": "2.57 to 3.14", "Al–Ti": "2.64 to 2.86"}, "to_the_nearest_other_copy_Å": "2.73 to 3.71", "contacts_of_bonding_length_between_copies": {"Al–Al": 6}, "mean_bader_charge_e": 0.02, "work_function_eV": 4.36, "largest_move_of_a_slab_atom_Å": 0.3, "the_last_copy_is_bonded": "Al to 5 Al", "the_last_copy's_wavenumbers_cm-1": "69 77 101 113 177 202 604 642 647 1147 1389 1392 2935 3016 3027", "structure_Å": "Al 3.02 4.21 1.19; C 3.05 4.53 3.15; Al 0.34 8.62 1.17; C 0.37 8.62 3.15; Al -0.32 4.17 1.37; C -0.75 4.78 3.20; Al 8.12 11.43 2.27; C 8.11 10.48 4.01; Al 8.52 -0.09 1.51; C 7.33 -0.08 3.10; Al -0.02 1.25 2.38; C 0.02 1.64 4.33; Al -0.41 12.85 1.49; C 0.76 12.89 3.11; Al 5.26 8.67 1.18; C 5.12 8.46 3.14"}}, {"copies": 12, "per_nm²": 8.6, "in_rev-vdW-DF2": {"copies_by_their_bonds": {"Al to 4 Al and 1 Ti": 6, "Al to 2 Al": 6}, "bonds_to_the_slab_Å": {"Al–Al": "2.70 to 3.13", "Al–Ti": "2.78 to 2.80"}, "to_the_nearest_other_copy_Å": "2.72 to 2.84", "contacts_of_bonding_length_between_copies": {"Al–Al": 18}, "mean_bader_charge_e": 0.02, "work_function_eV": 4.67, "largest_move_of_a_slab_atom_Å": 0.12, "the_last_copy_is_bonded": "Al to 2 Al", "the_last_copy's_wavenumbers_cm-1": "144 150 160 188 209 249 576 639 652 1155 1402 1403 2948 3018 3044"}}, {"copies": 14, "per_nm²": 10.0, "in_rev-vdW-DF2": {"copies_by_their_bonds": {"Al to 2 Al": 6, "Al to 4 Al and 1 Ti": 5, "Al to 1 Al": 2, "Al to 3 Al and 1 Ti": 1}, "bonds_to_the_slab_Å": {"Al–Al": "2.67 to 3.17", "Al–Ti": "2.67 to 2.81"}, "to_the_nearest_other_copy_Å": "2.08 to 2.84", "contacts_of_bonding_length_between_copies": {"Al–Al": 25, "Al–C": 4}, "mean_bader_charge_e": -0.03, "work_function_eV": 4.14, "largest_move_of_a_slab_atom_Å": 0.3, "the_last_copy_is_bonded": "Al to 1 Al", "the_last_copy's_wavenumbers_cm-1": "152 186 188 216 274 314 598 685 710 1186 1408 1415 2938 3015 3043"}}, {"copies": 17, "per_nm²": 12.1, "in_rev-vdW-DF2": {"copies_by_their_bonds": {"Al to 2 Al": 10, "Al to 4 Al and 1 Ti": 4, "Al to 3 Al and 1 Ti": 2, "Al to 1 Al": 1}, "bonds_to_the_slab_Å": {"Al–Al": "2.58 to 3.14", "Al–Ti": "2.60 to 2.69"}, "to_the_nearest_other_copy_Å": "2.03 to 2.74", "contacts_of_bonding_length_between_copies": {"Al–Al": 29, "Al–C": 6}, "work_function_eV": 3.99, "largest_move_of_a_slab_atom_Å": 0.37, "the_last_copy_is_bonded": "Al to 2 Al", "the_last_copy's_wavenumbers_cm-1": "172 212 275 283 309 313 540 685 705 1200 1406 1426 2965 3063 3093"}}, {"copies": 18, "per_nm²": 12.9, "in_rev-vdW-DF2": {"copies_by_their_bonds": {"Al to 2 Al": 12, "Al to 4 Al and 1 Ti": 3, "Al to 5 Al and 1 Ti": 2, "Al to 3 Al and 1 Ti": 1}, "bonds_to_the_slab_Å": {"Al–Al": "2.57 to 3.11", "Al–Ti": "2.59 to 2.82"}, "to_the_nearest_other_copy_Å": "2.06 to 2.77", "contacts_of_bonding_length_between_copies": {"Al–Al": 33, "Al–C": 4}, "mean_bader_charge_e": -0.08, "work_function_eV": 4.24, "largest_move_of_a_slab_atom_Å": 0.3, "the_last_copy_is_bonded": "Al to 2 Al", "the_last_copy's_wavenumbers_cm-1": "156 186 245 327 337 414 502 673 708 1230 1402 1422 2994 3056 3074", "structure_Å": "Al -2.81 11.55 2.38; C -2.84 11.49 4.42; Al 2.63 2.94 2.43; C 2.65 2.74 4.47; Al -0.04 6.53 2.62; C 0.06 7.14 4.54; Al 5.50 7.29 2.35; C 5.41 7.05 4.34; Al 2.84 10.90 2.63; C 2.82 11.35 4.58; Al 8.19 2.83 2.48; C 8.14 2.91 4.51; Al 6.28 4.15 1.20; C 5.34 4.09 3.05; Al 7.67 8.61 1.21; C 8.73 8.68 2.84; Al 6.09 13.00 1.21; C 5.14 12.95 2.94; Al 1.33 12.82 1.23; C 0.05 12.89 2.96; Al 0.77 4.36 1.15; C -0.06 4.48 3.08; Al 3.48 8.68 1.17; C 2.50 8.80 2.98; Al -0.01 1.36 2.37; C -0.08 1.53 4.37; Al 2.76 5.66 2.39; C 2.72 5.78 4.40; Al -0.09 10.87 2.60; C -0.03 10.35 4.58; Al 5.57 9.99 2.37; C 5.49 9.97 4.39; Al 5.43 1.96 2.64; C 5.44 1.55 4.62; Al 8.06 5.72 2.44; C 8.11 5.89 4.50"}}], "denser_layers": "With 19 copies DFT's relaxations left no such layer: a copy broke up (6 starts). So the last row is where the search ended, and a real layer may saturate before or after it.", "lower_structures": ["In rev-vdW-DF2, with 17 in the cell, a start in which a copy broke up ended 3.81 eV a cell lower, so that layer is at best metastable.", "In rev-vdW-DF2, with 18 in the cell, a start in which a copy broke up ended 7.18 eV a cell lower, so that layer is at best metastable."], "notes_on_the_results": {"doubts": ["The layer of 16 has no energy. In DFT a copy broke up."]}, "run_times": ["a search for a fragment's layers with the learned potential PET-MAD (194 atoms): 8,854 s on 16 vCPUs (AMD EPYC).", "anneals by molecular dynamics, and relaxations with a learned potential, and not DFT, 10 runs (89 to 179 atoms): 118 to 149 s each on one shared H100.", "relaxations with a learned potential, and not DFT, 10 runs (89 to 179 atoms): 1 to 7 s each on one shared H100.", "rev-vdW-DF2 relaxation of a slab in our DFT code, 46 runs (84 to 179 atoms): 22 to 1,029 s each on 16 vCPUs (AMD EPYC).", "rev-vdW-DF2 single point on a slab in our DFT code, with a search for lower electronic states, 10 runs (84 to 174 atoms): 15 to 413 s each on 16 vCPUs (AMD EPYC).", "r²SCAN+rVV10 single point on a slab in our DFT code, with a search for lower electronic states, 9 runs (84 to 174 atoms): 85 to 212 s each on 16 vCPUs (AMD EPYC).", "optB88-vdW single point on a slab in our DFT code, with a search for lower electronic states, 9 runs (84 to 174 atoms): 29 to 95 s each on 16 vCPUs (AMD EPYC).", "RPBE single point on a slab in our DFT code, with a search for lower electronic states, 9 runs (84 to 174 atoms): 21 to 61 s each on 16 vCPUs (AMD EPYC).", "rev-vdW-DF2 force constants of an adsorbate by finite differences in our DFT code, 8 runs (89 to 174 atoms): 477 to 616 s each on 16 vCPUs (AMD EPYC)."]}